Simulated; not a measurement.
{"material": "amorphous Hf₀.₇Nb₀.₃O₂.₁₅ on GaN", "family": "amorphous insulators on GaN and silicon carbide", "design": {"channel": "GaN", "host": "Hf", "guest": "Nb", "share": 0.3, "nitrogen": 0}, "what": "one cell of amorphous Hf₀.₇Nb₀.₃O₂.₁₅", "formula": "Hf23Nb10O71", "method": "Quenched from the melt with the learned potential PET-MAD, which also gave the vibrations, and relaxed with its cell in r²SCAN (our DFT code). The gap with vibrations is from one snapshot, so its difference from the gap at rest is noisy. A gap is at Γ. It passes over one filled level for every 20 anions, and up to as many empty ones that are spread over fewer than ten atoms. The optical permittivity is from r²SCAN in VASP.", "check_against_measurements": {"summary": "Barriers for holes were compared with 18 photoemission values from three groups, mostly of simple oxides on GaN. A change of insulator within one group's values was 0.63 eV off, against 1.03 eV for predicting no change, but among the metal oxides alone it was hardly better than predicting no change. Barriers for electrons failed the same check (1.6 eV off, no better than no change), and oxynitrides, the interface's own dipole and the other properties are unchecked.", "properties": {"barrier for holes": {"bar": "missed, with an error in a change of 0.63 eV, where 0.5 was allowed and predicting no change gives 1.03", "least_change_taken_as_resolved": "0.65 eV"}}, "failed": {"barrier for electrons": "an error in a change of 1.63 eV, against a bar of 0.50 and 1.60 for predicting no change"}}, "known_limit": "Against 12 measured cases on GaN and SiC, ten of this method's conduction edges were within about 0.8 eV, as often high as low. MgO's was about 3 eV too low, and that of an oxide of Al and Ti 1.5 eV too high. So a change in the barrier for electrons between insulators was no better than predicting none.", "caveats": ["By our own rule, a cell is partly crystallised if its cations' strongest Bragg peak is over half a perfect crystal's. Glassy ones have 0.15 to 0.4 of it, and some lie between.", "The hybrid's gaps of these glasses can miss those of real films by about 2 eV either way. Silica's is 9.9 eV against a measured 8.9 (Afanas'ev and Stesmans, 2000), and MgO's barriers on GaN are 2.3 eV for holes and 0.1 for electrons, against a measured 1.2 and 2.8 (Supardan and colleagues, 2019)."], "quench_ps": 13.8, "partly_crystallised": false, "density_g_cm3": 6.909, "optical_permittivity_zz": 4.099, "gap_ev": {"r2scan": 3.785, "hse06": 4.845, "dielectric_dependent_pbe0": 5.557, "dielectric_dependent_pbe0_with_vibrations": 5.431}, "cations": {"Hf": {"anions_around": 6.304, "median_bond_angstrom": 2.097}, "Nb": {"anions_around": 5.9, "median_bond_angstrom": 2.008}}, "largest_force_left_ev_angstrom": 0.04, "structure_from_learned_potential": {"lattice_angstrom": [[11.473, 0.0, 0.0], [0.0, 11.473, 0.0], [0.0, 0.0, 11.473]], "sites_fractional": [["O", 0.7668, 0.6996, 0.4335], ["Hf", 0.7503, 0.3262, 0.3429], ["Hf", 0.4955, 0.2285, 0.5249], ["Hf", 0.3487, 0.4938, 0.3772], ["O", 0.4085, 0.8158, 0.0928], ["O", 0.5405, 0.2629, 0.6963], ["O", 0.4603, 0.0564, 0.5498], ["Hf", 0.3478, 0.7695, 0.4553], ["Hf", 0.6893, 0.1506, 0.7196], ["Nb", 0.0443, 0.3381, 0.446], ["O", 0.7026, 0.07, 0.087], ["O", 0.6527, 0.7753, 0.6404], ["Hf", 0.8509, 0.0973, 0.4928], ["Nb", 0.3267, 0.991, 0.6407], ["O", 0.1475, 0.7953, 0.1633], ["O", 0.8344, 0.9178, 0.3174], ["O", 0.8865, 0.461, 0.9784], ["O", 0.9468, 0.5656, 0.7464], ["Hf", 0.8734, 0.6422, 0.8967], ["O", 0.8558, 0.2867, 0.5041], ["Nb", 0.8572, 0.0674, 0.9905], ["Hf", 0.6244, 0.6144, 0.4949], ["O", 0.9864, 0.4872, 0.5346], ["O", 0.2848, 0.6125, 0.5245], ["O", 0.4265, 0.2364, 0.9639], ["O", 0.9591, 0.7245, 0.2977], ["O", 0.7686, 0.4207, 0.1847], ["O", 0.618, 0.404, 0.9849], ["O", 0.1308, 0.2321, 0.8382], ["Hf", 0.6923, 0.5409, 0.0775], ["O", 0.1684, 0.9672, 0.7256], ["O", 0.0125, 0.7439, 0.953], ["Nb", 0.6128, 0.6545, 0.7623], ["O", 0.7755, 0.0051, 0.8657], ["O", 0.184, 0.4853, 0.6879], ["O", 0.3884, 0.9729, 0.7831], ["O", 0.6418, 0.2113, 0.8889], ["Hf", 0.0938, 0.886, 0.8708], ["O", 0.1665, 0.0437, 0.2116], ["O", 0.1796, 0.4027, 0.3965], ["O", 0.0217, 0.1715, 0.4045], ["O", 0.4975, 0.6275, 0.6216], ["Nb", 0.4452, 0.2407, 0.2595], ["O", 0.9773, 0.9542, 0.4844], ["O", 0.526, 0.9917, 0.9734], ["O", 0.8467, 0.0892, 0.6672], ["Hf", 0.0107, 0.6995, 0.1354], ["O", 0.5161, 0.5303, 0.3964], ["O", 0.3567, 0.8729, 0.3075], ["Hf", 0.5002, 0.3412, 0.8493], ["O", 0.3957, 0.3936, 0.5396], ["O", 0.8656, 0.2282, 0.979], ["Nb", 0.7107, 0.9908, 0.2405], ["O", 0.5679, 0.6178, 0.1543], ["O", 0.5886, 0.2417, 0.1636], ["O", 0.7988, 0.1542, 0.3209], ["O", 0.2912, 0.1598, 0.6444], ["O", 0.1361, 0.7304, 0.7204], ["O", 0.3504, 0.6532, 0.3073], ["Hf", 0.3689, 0.5101, 0.6606], ["O", 0.5351, 0.7703, 0.4167], ["O", 0.782, 0.3293, 0.7372], ["O", 0.005, 0.0101, 0.9419], ["O", 0.3757, 0.1939, 0.3953], ["O", 0.5031, 0.5111, 0.7929], ["Hf", 0.7683, 0.352, 0.9066], ["Hf", 0.9529, 0.4038, 0.1424], ["Hf", 0.4202, 0.8722, 0.9241], ["Nb", 0.0727, 0.5984, 0.6478], ["O", 0.7112, 0.5627, 0.8876], ["O", 0.6694, 0.1595, 0.5418], ["Hf", 0.2654, 0.9132, 0.1631], ["O", 0.9338, 0.3827, 0.3191], ["O", 0.0051, 0.7255, 0.5355], ["Hf", 0.5842, 0.9241, 0.5287], ["O", 0.7641, 0.7556, 0.8237], ["Hf", 0.0191, 0.1153, 0.2369], ["O", 0.8325, 0.6586, 0.0732], ["O", 0.0356, 0.2556, 0.1465], ["O", 0.6099, 0.0071, 0.365], ["Hf", 0.78, 0.8986, 0.7171], ["O", 0.7124, 0.5572, 0.6517], ["O", 0.9564, 0.8742, 0.7392], ["Hf", 0.0736, 0.8771, 0.6042], ["O", 0.5744, 0.2887, 0.3756], ["O", 0.3388, 0.368, 0.7767], ["O", 0.2448, 0.8997, 0.9639], ["O", 0.508, 0.741, 0.8527], ["O", 0.7294, 0.4613, 0.4577], ["O", 0.2291, 0.8901, 0.5206], ["Nb", 0.5374, 0.1414, 0.0377], ["O", 0.9041, 0.0185, 0.1446], ["O", 0.0804, 0.2887, 0.6016], ["O", 0.374, 0.3831, 0.2391], ["Hf", 0.829, 0.4362, 0.6012], ["Nb", 0.8879, 0.7988, 0.4195], ["Hf", 0.4942, 0.7532, 0.2316], ["O", 0.4163, 0.1049, 0.1558], ["O", 0.7697, 0.9235, 0.5314], ["O", 0.6251, 0.9906, 0.6991], ["O", 0.0567, 0.5379, 0.1433], ["O", 0.4269, 0.8531, 0.5917], ["O", 0.6341, 0.858, 0.1914], ["Nb", 0.2014, 0.2813, 0.7168]]}, "structure_after_r2scan": {"lattice_angstrom": [[11.388, -0.288, 0.041], [-0.288, 11.278, -0.133], [0.041, -0.133, 11.557]], "sites_fractional": [["O", 0.7667, 0.7098, 0.4209], ["Hf", 0.7384, 0.3304, 0.3283], ["Hf", 0.4774, 0.2244, 0.5316], ["Hf", 0.3453, 0.4852, 0.3793], ["O", 0.4205, 0.8197, 0.0989], ["O", 0.5394, 0.266, 0.6948], ["O", 0.4583, 0.048, 0.545], ["Hf", 0.3473, 0.7659, 0.461], ["Hf", 0.6908, 0.1574, 0.7136], ["Nb", 0.0346, 0.3352, 0.4305], ["O", 0.7111, 0.0885, 0.0945], ["O", 0.657, 0.7736, 0.6395], ["Hf", 0.8448, 0.0978, 0.4867], ["Nb", 0.3329, 0.9851, 0.6501], ["O", 0.1632, 0.7738, 0.1604], ["O", 0.8621, 0.965, 0.3382], ["O", 0.8964, 0.4756, 0.9611], ["O", 0.9427, 0.568, 0.7279], ["Hf", 0.8806, 0.6512, 0.8863], ["O", 0.8492, 0.2899, 0.4982], ["Nb", 0.8683, 0.0865, 0.9994], ["Hf", 0.6272, 0.6159, 0.4952], ["O", 0.9925, 0.4864, 0.5205], ["O", 0.2685, 0.6083, 0.5321], ["O", 0.4272, 0.2335, 0.9716], ["O", 0.9589, 0.7609, 0.2858], ["O", 0.7695, 0.429, 0.1728], ["O", 0.6114, 0.4078, 0.9831], ["O", 0.1116, 0.2246, 0.8179], ["Hf", 0.6902, 0.5495, 0.0754], ["O", 0.1755, 0.9707, 0.7373], ["O", 0.0237, 0.748, 0.9563], ["Nb", 0.6126, 0.6554, 0.7621], ["O", 0.7942, 0.0185, 0.8742], ["O", 0.1754, 0.476, 0.6964], ["O", 0.3966, 0.9746, 0.7916], ["O", 0.6401, 0.2162, 0.8845], ["Hf", 0.0996, 0.9021, 0.8855], ["O", 0.1594, 0.0254, 0.219], ["O", 0.1733, 0.3981, 0.3778], ["O", 0.0073, 0.1641, 0.3967], ["O", 0.4942, 0.6248, 0.6217], ["Nb", 0.4417, 0.2339, 0.2676], ["O", 0.9838, 0.9597, 0.5072], ["O", 0.5394, 0.0009, 0.9787], ["O", 0.8465, 0.0932, 0.6648], ["Hf", 0.0106, 0.6928, 0.1323], ["O", 0.5147, 0.5214, 0.4037], ["O", 0.3593, 0.8686, 0.3149], ["Hf", 0.4921, 0.3391, 0.8498], ["O", 0.3786, 0.3892, 0.5445], ["O", 0.8567, 0.257, 0.9859], ["Nb", 0.7232, 0.994, 0.2367], ["O", 0.5653, 0.6149, 0.1608], ["O", 0.5932, 0.2561, 0.1764], ["O", 0.7828, 0.1616, 0.3146], ["O", 0.3028, 0.1585, 0.6419], ["O", 0.1403, 0.7275, 0.7162], ["O", 0.3528, 0.6461, 0.3157], ["Hf", 0.3629, 0.5082, 0.6675], ["O", 0.5354, 0.7693, 0.4219], ["O", 0.7853, 0.3341, 0.7284], ["O", 0.0189, 0.0291, 0.9578], ["O", 0.361, 0.1868, 0.3975], ["O", 0.4992, 0.5113, 0.795], ["Hf", 0.7647, 0.3703, 0.8943], ["Hf", 0.94, 0.3814, 0.1225], ["Hf", 0.4284, 0.8763, 0.9316], ["Nb", 0.0837, 0.5936, 0.6366], ["O", 0.7148, 0.561, 0.8804], ["O", 0.6633, 0.1417, 0.542], ["Hf", 0.2725, 0.908, 0.169], ["O", 0.9281, 0.3694, 0.3018], ["O", 0.0014, 0.7285, 0.53], ["Hf", 0.5894, 0.9265, 0.5319], ["O", 0.7613, 0.7598, 0.8245], ["Hf", 0.0047, 0.078, 0.242], ["O", 0.8325, 0.6686, 0.0627], ["O", 0.9973, 0.2124, 0.14], ["O", 0.6215, 0.9924, 0.3642], ["Hf", 0.7846, 0.9056, 0.72], ["O", 0.7054, 0.5534, 0.6472], ["O", 0.9606, 0.8731, 0.7551], ["Hf", 0.0746, 0.8763, 0.6171], ["O", 0.5663, 0.2823, 0.3888], ["O", 0.3319, 0.3625, 0.7794], ["O", 0.2539, 0.9067, 0.9751], ["O", 0.5096, 0.7441, 0.8537], ["O", 0.7371, 0.4702, 0.4467], ["O", 0.2315, 0.886, 0.5309], ["Nb", 0.5491, 0.1554, 0.0407], ["O", 0.8863, 0.9844, 0.1335], ["O", 0.0849, 0.2818, 0.581], ["O", 0.3732, 0.3745, 0.2413], ["Hf", 0.83, 0.4434, 0.5928], ["Nb", 0.8946, 0.8117, 0.4228], ["Hf", 0.4989, 0.7552, 0.2375], ["O", 0.424, 0.0993, 0.159], ["O", 0.773, 0.9205, 0.5336], ["O", 0.6295, 0.9879, 0.7097], ["O", 0.0413, 0.5265, 0.1428], ["O", 0.4293, 0.8477, 0.6007], ["O", 0.6529, 0.8495, 0.1911], ["Nb", 0.1939, 0.2754, 0.7038]]}, "run_times": ["r²SCAN and HSE06 on the channel's crystal in our DFT code (4 atoms): 11 s on 16 vCPUs (Intel Xeon).", "melt, quench and vibrations of the glass with PET-MAD, 6 runs (104 atoms): 2,087 to 2,902 s each on 4 vCPUs (AMD EPYC).", "r²SCAN relaxation of the glass in our DFT code, 6 runs (104 atoms): 132 to 905 s each on 16 vCPUs (AMD EPYC, Intel Xeon).", "levels of the glass in our DFT code, once with HSE06 and twice with dielectric-dependent PBE0, 6 runs (104 atoms): 396 to 592 s each on 16 vCPUs (AMD EPYC, Intel Xeon).", "melt and quench of the insulator on the channel with PET-MAD, 10 runs (281 atoms): 957 to 2,094 s each on 16 vCPUs (AMD EPYC).", "r²SCAN relaxation of the stack in our DFT code, 10 runs (371 atoms): 484 to 1,614 s each on 16 vCPUs (Intel Xeon)."]}